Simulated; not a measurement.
{"formula": "CaRh5Sb2", "space_group": "Immm", "property": "electric field gradients and quadrupole couplings", "method": {"name": "r²SCAN", "program": "dft", "known_error": "In our tests on 74 crystals, 83 quadrupole couplings of various elements lay typically 10% from the measured ones, and within 25% four times in five, though small ones can be far off."}, "notes": ["The gradients are for atoms at rest. Vzz is the tensor's principal value of largest size. A coupling is the size of eQVzz/h, for the isotope's tabulated quadrupole moment Q (Stone, IAEA, INDC(NDS)-0833, 2021). A site's number counts its element's sites in the structure's order.", "Spin–orbit coupling is left out, which can move the gradients at and beside Sb. In our tests it moved some heavy elements' by next to nothing, and Bi's in Bi₂Se₃ by over half."], "caution": "Some of these results are doubtful; see the notes after them.", "values": {"sites": {"Ca": {"Vzz_1e21_V_per_m2": 1.73, "asymmetry": 0.03, "isotope": "43Ca", "quadrupole_coupling_size_MHz": 1.71, "highest_NQR_line_MHz": 0.366}, "Rh1": {"Vzz_1e21_V_per_m2": -5.07, "asymmetry": 0.5}, "Rh2": {"Vzz_1e21_V_per_m2": -1.69, "asymmetry": 0.32}, "Sb": {"Vzz_1e21_V_per_m2": 12.5, "asymmetry": 0.65, "Vzz_axis": "along a", "isotope": "121Sb", "quadrupole_coupling_size_MHz": 165, "highest_NQR_line_MHz": 46.1}}}, "structure": {"cell": {"a": 3.913, "b": 7.231, "c": 10.327}, "sites": [["Ca", "2a", 0, 0, 0], ["Rh", "2d", 0.5, 0, 0.5], ["Rh", "8l", 0, 0.1921, 0.3641], ["Sb", "4j", 0.5, 0, 0.2525]], "relaxed_in": "r²SCAN", "starting_structure": "a guess, made by putting other elements into a known structure and scaling its cell"}, "ground_state": {"method": "r²SCAN", "program": "dft", "energy_above_hull_meV_per_atom": 123, "magnetic_order": "none"}, "notes_on_the_results": {"notes": ["By Löwdin's projections, Sb's p orbital along the axis of Vzz holds 1.04 electrons, and the two across it 1.13 each on average. These counts move charge from anions to cations, so they compare only between sites with like neighbours, and to about 0.03 electron. In our tests an imbalance of under 0.2 electron followed the gradient poorly.", "At Ca, Rh1 and Rh2, a coarser mesh of k-points may change the gradient by up to a quarter, or by 0.04 × 10²¹ V/m² where it is small."]}, "run_times": {"this_property": ["r²SCAN single point with electric field gradients, 2 runs (8 atoms): 13 s (1,536 k-points) and 17 s (3,072 k-points) on 16 vCPUs (AMD EPYC).", "r²SCAN single point (8 atoms, 640 k-points): 26 s on 4 vCPUs (AMD EPYC).", "Together these used 9.7 vCPU-minutes."]}}